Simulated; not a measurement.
{"material": "amorphous SiO₂/largely crystalline HfO₂ with an oxide layer of La, at 10.9×10¹⁴ cations/cm²", "family": "thinner and thicker dipole layers between amorphous silica and largely crystalline hafnia", "design": {"dopant": "La", "codopant": null, "share": 50, "cations": 12}, "added_cations_1e14_per_cm2": {"La": 10.88}, "method": "Learned potentials made this structure. NEP89 quenched the two films, and PET-MAD relaxed them, and then, with every mass set to 25 u, melted the middle of the stack at 5000 K, held it at 3200 K for 4.5 ps, cooled it to 1400 K in 9 ps and then to 100 K, and relaxed it. r²SCAN at 500 eV (PAW, Γ point, dipole correction) then relaxed it for up to 12 steps, towards 0.12 eV/Å. Atoms tagged 0 stayed where the potentials put them, and those tagged 2 moved as one body. The undoped stacks' and crystalline oxides' values were calculated beforehand in the DFT code, with the same PAW files. A threshold shift is the vacuum step of a blank, which is the same stack with a layer of HfO₂, less this stack's. The blank's layer has as many cations as this one. What HSE06 adds to the blank is taken from a blank with eight. No cell was tested for whether bonds still join the silica to the hafnia.", "check_against_measurements": "At this dose the method failed its check. With La, Al and Y, mean shifts from the blank were 0.37 V off, where predicting no shift gives 0.29, though the three came out in the measured order. From the stack with no layer, which wasn't the check's zero, they were 0.20 V off. The measured values were interpolated or scaled from other doses, and the other elements and quantities are unchecked at this one. Measured with La alone, in other stacks: −55 mV for each 10¹⁴/cm² (Suarez-Segovia et al., IEEE Electron Device Letters), and −0.35 V from a cap of unknown dose (Sato et al., VLSI Symposium 2008).", "limits": "There is no silicon channel, gate metal or fixed charge, and the layer was put at the interface by hand. The potentials have no explicit long-range electrostatics. PET-MAD's energies favour large dipoles more than r²SCAN's do, so it probably exaggerates differences between layers. The slab's free faces can set its gap. The melt's height is fixed by an assumed volume for each oxide, which the added thickness mostly repeats.", "note": "This is one small glass. Its step scatters from glass to glass by 0.6 to 1.2 V, depending on the layer, so only the mean of many is a prediction. A state's shares are as the DFT code divides it among the atoms, and another division would give other shares.", "zero_of_the_shifts": "The blank only adds HfO₂ to HfO₂, which should shift nothing, yet its vacuum step lies 0.41 ± 0.05 V from that of the stack with no layer, for an unknown cause. So the zero of these shifts is unsure by about that much, and those from the blank were mostly more negative than the measured ones.", "threshold_shift_of_all_cells_V": {"mean": -0.911, "standard_error": 0.063, "cells": 128, "mean_from_the_stack_with_no_layer": -0.501}, "r2SCAN": {"vacuum_step_hafnia_less_silica_eV": -1.157, "slab_gap_eV": 3.785, "highest_filled_state_shares": {"O": 0.95, "Si": 0.03, "Hf": 0.0, "La": 0.03}, "lowest_empty_state_shares": {"O": 0.39, "Si": 0.0, "Hf": 0.61, "La": 0.0}, "threshold_shift_V": -0.301, "largest_force_left_eV_per_angstrom": 0.082, "dopants": {"La": {"effective_coordination_number": 5.17, "oxygen_bond_angstrom": 2.418, "share_of_its_oxygens_on_Si": 0.57, "share_of_its_oxygens_on_Hf": 0.48}}, "Si_O_Si_bridges": 38, "oxygens_on_one_Si": 20, "O_O_bonds": 0}, "structure_from_the_learned_potentials": {"cell_angstrom": [10.5, 10.5, 31.0], "elements": "O O O O O O O O O Si O O Si Si O Si Si Si O O O O O O O Si O O O O O Si O O O O O O O O O O Si Si Si O Si O O O Si O O O Si Si O O Si Si Si O Si O Si Si O O Si O Si Si O Hf O O O O O O O Hf Hf O O O Hf Hf O Hf O O O Hf Hf O Hf O O O Hf O O O O O O Hf O O O O Hf O O Hf O Hf Hf O O O O Hf O Hf O O O O O Hf O Hf Hf O Hf Hf O Hf O Hf O O O O La O La La O O O O O O O O La La O O O O La O La La O La La O La La", "tags": "100100010010101110101101110110001101111000110010000000101110111110110000222121121221112121122211111112121211212221111122122112111222221221222122111111111111111111111111111111", "positions_angstrom": [[1.688, 2.065, 12.988], [7.977, 2.748, 6.863], [0.426, 9.484, 7.445], [10.114, 2.001, 11.521], [2.584, 2.646, 5.736], [4.185, 0.449, 6.197], [9.515, 9.741, 5.259], [1.48, 5.743, 9.76], [2.039, 4.202, 7.762], [7.746, 1.691, 8.059], [0.914, 7.867, 11.368], [6.371, 1.012, 7.602], [3.043, 1.352, 9.283], [0.568, 9.525, 5.819], [5.646, 4.466, 13.947], [5.333, 5.153, 9.693], [1.215, 6.257, 11.251], [9.56, 9.828, 8.233], [5.629, 9.074, 10.756], [1.297, 8.131, 5.322], [8.473, 6.165, 10.119], [3.44, 10.384, 9.801], [8.597, 4.931, 5.622], [8.223, 7.07, 12.62], [7.204, 2.119, 9.601], [6.364, 9.458, 16.854], [0.085, 3.268, 6.234], [2.039, 4.541, 14.636], [5.642, 6.314, 10.783], [8.351, 9.051, 7.478], [9.152, 0.88, 8.063], [5.559, 10.349, 6.855], [5.131, 3.847, 10.663], [10.348, 5.59, 11.83], [2.138, 6.81, 7.497], [2.158, 2.112, 10.409], [9.789, 9.417, 9.77], [8.22, 4.375, 12.172], [7.069, 10.083, 13.528], [9.245, 4.48, 8.206], [2.243, 1.184, 7.888], [7.773, 6.522, 7.573], [8.657, 5.842, 11.722], [4.862, 7.652, 11.283], [9.147, 3.828, 6.697], [1.614, 5.299, 5.439], [7.011, 3.839, 14.568], [8.038, 7.598, 5.236], [1.598, 0.23, 5.486], [6.657, 4.666, 8.832], [1.607, 3.85, 6.244], [4.051, 5.562, 8.755], [10.165, 6.702, 6.602], [6.602, 9.758, 5.715], [5.64, 2.331, 10.229], [1.216, 6.734, 6.162], [5.594, 1.504, 11.6], [4.425, 7.827, 12.795], [4.495, 9.215, 9.542], [2.69, 1.112, 6.318], [2.51, 4.909, 16.165], [2.422, 5.797, 12.194], [0.086, 9.263, 11.203], [3.727, 7.861, 10.057], [1.143, 1.494, 11.571], [8.066, 5.465, 8.753], [4.493, 2.056, 9.089], [1.246, 10.394, 11.346], [8.619, 6.443, 6.2], [5.19, 9.317, 8.087], [2.451, 5.576, 8.51], [8.099, 9.102, 5.866], [5.659, 3.922, 23.947], [4.19, 7.422, 25.334], [2.894, 2.175, 25.709], [4.006, 8.838, 20.802], [5.336, 9.172, 25.76], [4.872, 0.628, 21.024], [7.95, 9.744, 17.093], [8.189, 3.924, 23.757], [7.072, 3.925, 20.056], [6.776, 5.672, 24.238], [1.525, 2.175, 24.234], [9.977, 3.382, 15.692], [1.586, 5.695, 22.085], [6.891, 5.582, 22.134], [1.526, 9.174, 24.232], [4.634, 2.041, 16.518], [0.087, 2.172, 25.761], [2.975, 0.25, 21.596], [10.122, 1.436, 18.296], [2.895, 9.177, 25.707], [2.893, 5.678, 25.708], [4.189, 0.422, 25.337], [8.266, 3.949, 21.686], [7.057, 2.168, 22.107], [2.718, 4.039, 21.529], [3.934, 5.895, 21.265], [10.089, 0.073, 20.728], [3.118, 0.847, 17.066], [5.912, 9.35, 20.33], [2.939, 7.424, 23.75], [4.502, 3.52, 20.712], [5.334, 5.671, 25.759], [9.514, 9.564, 12.338], [8.144, 5.675, 25.713], [1.048, 9.35, 17.139], [5.919, 2.168, 20.152], [0.409, 3.925, 23.948], [9.345, 5.549, 21.337], [0.41, 7.424, 23.946], [0.088, 9.174, 25.76], [9.44, 7.424, 25.34], [2.015, 2.09, 22.031], [7.289, 0.439, 20.018], [9.836, 5.39, 16.101], [9.37, 7.896, 20.227], [2.613, 7.433, 21.485], [4.188, 3.921, 25.338], [8.19, 0.424, 23.755], [1.793, 9.196, 22.166], [8.146, 2.176, 25.714], [8.191, 7.423, 23.755], [0.549, 1.797, 19.967], [1.427, 3.714, 20.024], [6.777, 2.174, 24.239], [7.272, 9.245, 22.029], [9.527, 2.452, 21.258], [5.58, 1.979, 18.3], [2.939, 0.424, 23.751], [5.661, 0.424, 23.947], [9.442, 0.422, 25.338], [0.411, 0.424, 23.943], [1.524, 5.675, 24.234], [5.616, 5.453, 20.299], [5.336, 2.173, 25.764], [6.777, 9.173, 24.237], [8.458, 0.592, 21.648], [5.663, 7.423, 23.946], [9.439, 3.923, 25.341], [8.145, 9.176, 25.712], [8.162, 7.257, 21.58], [2.937, 3.924, 23.753], [0.086, 5.674, 25.762], [5.241, 5.784, 18.473], [3.669, 3.872, 16.631], [8.459, 1.618, 16.308], [10.433, 6.793, 14.836], [8.6, 8.534, 14.313], [2.226, 7.318, 14.115], [9.728, 0.328, 14.997], [1.809, 7.548, 19.687], [5.578, 9.277, 18.318], [7.937, 5.106, 15.122], [2.117, 0.474, 19.82], [9.209, 6.186, 17.741], [7.88, 2.579, 13.97], [3.304, 6.369, 15.998], [10.152, 3.632, 13.36], [4.842, 10.23, 13.644], [2.728, 9.486, 14.474], [6.21, 8.139, 15.921], [6.457, 3.19, 16.004], [4.082, 1.833, 14.51], [3.698, 3.626, 13.064], [1.205, 5.149, 17.112], [2.96, 9.296, 18.192], [1.483, 0.643, 15.387], [6.528, 7.383, 20.361], [0.244, 5.86, 19.404], [7.997, 0.98, 12.093], [5.752, 0.247, 16.054], [9.772, 9.441, 18.55], [5.639, 5.844, 16.342]]}, "structure_after_r2SCAN": {"cell_angstrom": [10.5, 10.5, 31.0], "elements": "O O O O O O O O O Si O O Si Si O Si Si Si O O O O O O O Si O O O O O Si O O O O O O O O O O Si Si Si O Si O O O Si O O O Si Si O O Si Si Si O Si O Si Si O O Si O Si Si O Hf O O O O O O O Hf Hf O O O Hf Hf O Hf O O O Hf Hf O Hf O O O Hf O O O O O O Hf O O O O Hf O O Hf O Hf Hf O O O O Hf O Hf O O O O O Hf O Hf Hf O Hf Hf O Hf O Hf O O O O La O La La O O O O O O O O La La O O O O La O La La O La La O La La", "tags": "100100010010101110101101110110001101111000110010000000101110111110110000222121121221112121122211111112121211212221111122122112111222221221222122111111111111111111111111111111", "positions_angstrom": [[1.743, 2.032, 12.94], [7.977, 2.748, 6.863], [0.426, 9.484, 7.445], [10.161, 1.991, 11.448], [2.584, 2.646, 5.736], [4.185, 0.449, 6.197], [9.515, 9.741, 5.259], [1.471, 5.712, 9.753], [2.039, 4.202, 7.762], [7.746, 1.691, 8.059], [0.966, 7.874, 11.291], [6.371, 1.012, 7.602], [3.078, 1.375, 9.259], [0.568, 9.525, 5.819], [5.816, 4.386, 13.816], [5.335, 5.153, 9.681], [1.225, 6.262, 11.237], [9.56, 9.828, 8.233], [5.664, 9.076, 10.753], [1.297, 8.131, 5.322], [8.47, 6.177, 10.112], [3.495, 10.421, 9.802], [8.597, 4.931, 5.622], [8.201, 7.091, 12.611], [7.211, 2.13, 9.59], [6.516, 9.318, 16.739], [0.085, 3.268, 6.234], [2.263, 4.551, 14.586], [5.672, 6.316, 10.752], [8.351, 9.051, 7.478], [9.152, 0.88, 8.063], [5.559, 10.349, 6.855], [5.133, 3.85, 10.654], [10.339, 5.638, 11.82], [2.138, 6.81, 7.497], [2.205, 2.15, 10.38], [9.765, 9.427, 9.775], [8.214, 4.396, 12.164], [7.147, 10.077, 13.501], [9.245, 4.48, 8.206], [2.243, 1.184, 7.888], [7.773, 6.522, 7.573], [8.645, 5.868, 11.72], [4.897, 7.645, 11.259], [9.147, 3.828, 6.697], [1.614, 5.299, 5.439], [7.187, 3.734, 14.39], [8.038, 7.598, 5.236], [1.598, 0.23, 5.486], [6.657, 4.666, 8.832], [1.607, 3.85, 6.244], [4.051, 5.562, 8.755], [10.165, 6.702, 6.602], [6.602, 9.758, 5.715], [5.647, 2.341, 10.208], [1.216, 6.734, 6.162], [5.584, 1.496, 11.564], [4.46, 7.791, 12.77], [4.518, 9.229, 9.55], [2.69, 1.112, 6.318], [2.761, 4.875, 16.111], [2.423, 5.79, 12.177], [0.142, 9.263, 11.166], [3.75, 7.876, 10.052], [1.191, 1.491, 11.516], [8.066, 5.465, 8.753], [4.516, 2.092, 9.045], [1.296, 10.401, 11.24], [8.619, 6.443, 6.2], [5.19, 9.317, 8.087], [2.451, 5.576, 8.51], [8.099, 9.102, 5.866], [6.071, 3.691, 23.78], [4.601, 7.191, 25.167], [3.305, 1.944, 25.542], [4.411, 8.628, 20.772], [5.748, 8.941, 25.592], [5.239, 0.43, 20.84], [8.072, 9.729, 16.947], [8.6, 3.692, 23.59], [7.455, 3.689, 19.877], [7.187, 5.441, 24.07], [1.936, 1.944, 24.067], [10.238, 3.25, 15.583], [1.971, 5.47, 21.915], [7.272, 5.349, 21.972], [1.938, 8.943, 24.065], [4.8, 1.932, 16.432], [0.499, 1.941, 25.594], [3.354, 0.014, 21.442], [10.457, 1.292, 18.129], [3.306, 8.946, 25.539], [3.304, 5.447, 25.541], [4.601, 0.191, 25.17], [8.643, 3.729, 21.507], [7.435, 1.945, 21.934], [3.102, 3.812, 21.349], [4.331, 5.652, 21.144], [10.439, -0.13, 20.526], [3.242, 0.866, 17.054], [6.263, 9.121, 20.195], [3.351, 7.193, 23.582], [4.871, 3.296, 20.488], [5.746, 5.44, 25.592], [9.618, 9.553, 12.34], [8.555, 5.444, 25.546], [1.256, 9.18, 17.047], [6.287, 1.945, 19.956], [0.821, 3.694, 23.78], [9.714, 5.337, 21.188], [0.822, 7.193, 23.779], [0.499, 8.943, 25.592], [9.852, 7.192, 25.172], [2.404, 1.871, 21.886], [7.669, 0.194, 19.841], [10.044, 5.258, 16.036], [9.739, 7.708, 20.066], [3.02, 7.206, 21.33], [4.6, 3.69, 25.17], [8.601, 0.193, 23.588], [2.158, 8.962, 22.011], [8.557, 1.944, 25.547], [8.602, 7.192, 23.588], [0.922, 1.597, 19.789], [1.799, 3.507, 19.864], [7.188, 1.943, 24.072], [7.65, 9.026, 21.876], [9.905, 2.235, 21.091], [5.991, 1.768, 18.086], [3.35, 0.193, 23.584], [6.073, 0.193, 23.78], [9.853, 0.191, 25.171], [0.822, 0.193, 23.776], [1.936, 5.444, 24.066], [5.992, 5.22, 20.144], [5.747, 1.942, 25.597], [7.189, 8.942, 24.07], [8.825, 0.378, 21.474], [6.075, 7.192, 23.779], [9.851, 3.692, 25.174], [8.556, 8.945, 25.545], [8.537, 7.044, 21.404], [3.348, 3.693, 23.586], [0.498, 5.443, 25.595], [5.56, 5.58, 18.348], [3.902, 3.814, 16.559], [8.624, 1.596, 16.26], [10.544, 6.773, 14.857], [8.697, 8.524, 14.323], [2.315, 7.293, 14.135], [9.875, 0.206, 15.042], [2.254, 7.331, 19.531], [5.81, 9.059, 18.22], [8.172, 4.936, 15.007], [2.473, 0.254, 19.696], [9.405, 5.893, 17.712], [8.074, 2.469, 13.822], [3.527, 6.348, 15.981], [10.217, 3.615, 13.246], [4.884, 10.175, 13.559], [2.803, 9.48, 14.455], [6.515, 7.971, 15.833], [6.617, 3.06, 15.817], [4.184, 1.785, 14.464], [3.799, 3.574, 13.022], [1.432, 5.06, 17.032], [3.212, 9.157, 17.988], [1.586, 0.704, 15.377], [6.908, 7.164, 20.196], [0.621, 5.697, 19.289], [8.041, 0.868, 11.983], [5.685, -0.01, 15.968], [9.95, 9.312, 18.366], [5.88, 5.708, 16.202]]}, "run_times": ["melt and quench of 2 cells with the learned potential PET-MAD, 64 runs (174 atoms): 2,395 to 6,739 s each on 4 vCPUs (AMD EPYC, Intel Xeon).", "r²SCAN relaxation, 128 runs (174 atoms): 139 to 1,175 s each on 16 vCPUs (AMD EPYC, Intel Xeon).", "HSE06 single point, 4 runs (174 atoms): 492 to 1,382 s each on 16 vCPUs (AMD EPYC, Intel Xeon)."]}